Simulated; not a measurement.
{"formula": "ScFeRuSi2", "space_group": "I-4m2", "property": "orbital make-up of the electronic states", "method": {"name": "r²SCAN, with Löwdin's projections of the states", "program": "our DFT code", "known_error": "In our tests on 61 crystals, our DFT code and VASP agreed within 0.05 eV on a centre and 1 point on a share nine times in ten, but another choice of orbitals often changes a share by 10 to 60% of itself, and typically moves a centre by 0.1 eV, or by 0.3 for an early metal's d and 0.7 for a metal's p."}, "notes": ["Our DFT code projects the states on free atoms' orbitals, made orthogonal by Löwdin's method, and our own script averages over energy, so counts and shares are approximate.", "A shell's centre is the mean energy of the middle 80% of its filled states, over all its element's atoms, and its marks are the means around their 10% and 90% points. Its count includes its share of the bonds, so a formally empty shell has one too.", "Energies are from the Fermi level, and states are counted down to −12 eV, or −17 for Sc 3d and Si 3p. A shell may have gaps between its marks, so its centre is a mean and needn't be a level. Weight in a distant band can pull a mark far out, and the centre too.", "Densities of states are of both spins, and are converged to about 5%, except beside narrow peaks and in dips. Those at the Fermi level are averaged over about 0.1 eV, so beside a steep edge they take in its tail.", "The rest of the states lies in shells that aren't named, such as most elements' outer s, or in no orbital, as between the atoms. Most metals' empty p shells aren't projected on, so their neighbours' counts and shares take in part of that weight.", "The d shell of Sc is wide enough to take in part of the neighbours' states, so its weight in the filled states and at the Fermi level can be too high.", "The remaining notes are on the crystal's structure and ground state.", "r²SCAN puts the magnetic metals Cr, Fe and Co too low in energy beside many of their compounds, so one that has been made can seem unstable, most of all where that element is among its competing phases.", "r²SCAN can give a metal moments that are too large, or that the real one lacks, and can choose the wrong order."], "caution": "The crystal's structure or ground state is in some doubt; see the notes after the results.", "values": {"filled_shells": {"Sc 3d": {"electrons_per_atom": 1.8, "centre_eV": -2.25, "lower_mark_eV": -6.5, "upper_mark_eV": -0.4}, "Fe 3d": {"electrons_per_atom": 6.7, "centre_eV": -2.97, "lower_mark_eV": -4.9, "upper_mark_eV": -0.9}, "Ru 4d": {"electrons_per_atom": 7.6, "centre_eV": -2.93, "lower_mark_eV": -5.5, "upper_mark_eV": -0.9}, "Si 3p": {"electrons_per_atom": 3.1, "centre_eV": -3.91, "lower_mark_eV": -6.8, "upper_mark_eV": -1.4}}, "states_at_the_fermi_level_per_eV_per_atom": 0.53, "mean_states_per_eV_per_atom_in_ranges_from_the_fermi_level": {"−1.5 to 0 eV": 0.62, "−0.3 to 0 eV": 0.42, "0 to 0.3 eV": 0.5, "0 to 1.5 eV": 0.69}, "shares_at_the_fermi_level_percent": {"Fe 3d": 41, "Ru 4d": 22, "Sc 3d": 20, "Si 3p": 9, "the rest": 8}, "states_at_the_fermi_level_per_eV_per_atom_of_its_element": {"Sc 3d": 0.54, "Fe 3d": 1.1, "Ru 4d": 0.59, "Si 3p": 0.12}}, "structure": {"cell": {"a": 3.846, "c": 10.141}, "sites": [["Sc", "2a", 0, 0, 0], ["Fe", "2c", 0, 0.5, 0.25], ["Ru", "2d", 0, 0.5, 0.75], ["Si", "4e", 0, 0, 0.3847]], "relaxed_in": "r²SCAN", "starting_structure": "a calculated one from the Alexandria database"}, "ground_state": {"method": "r²SCAN", "program": "our DFT code", "energy_above_hull_meV_per_atom": 86, "magnetic_order": "antiferromagnetic"}, "notes_on_the_results": {"notes": ["Within 1.5 eV of the Fermi level the density of states, per eV and atom and averaged over about 0.1 eV, is highest (0.94) at +0.40 eV. Within 1.5 eV of the Fermi level it is lowest (0.39) at −0.20 eV.", "The remaining notes are on the crystal's structure and ground state.", "In its magnetic order, a distortion shifts atoms by up to 0.01 Å, which is averaged out in the structure that is given."]}, "run_times": {"this_property": ["Our DFT code, r²SCAN single point with density of states (10 atoms, 500 k-points, 2,916-point k-mesh for the density of states, spin-polarised): 78 s on 16 vCPUs (AMD EPYC)."]}}